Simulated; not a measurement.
{"property": "binding energies and charge levels of a defect pair", "host": "crystalline InGaZnO₄, with Ga and Zn ordered in rows", "formula": "InGaZnO4", "space_group": "P2/m", "defect": "F on a site of O next to Hf on a site of In", "symbol": "F_O–Hf_In", "method": "The defects' values and the gaps are calculated by DFT, and not measured. The main ones are the hybrid HSE06's, with PBE0's and r²SCAN's beside them where those were obtained. The program is the DFT code, a plane-wave PAW code, at 420 eV, with one mean-value k-point in each supercell. In every functional the cell is held at r²SCAN's lattice, and the host's sites and the distances between them are r²SCAN's. At each charge r²SCAN relaxed many starts in the small cell (sites, bonds made or broken, spins and random moves), and the best of those in the main cell. HSE06 then relaxed the best few at the charges that might be stable, with further starts where a carrier might settle on one atom. PBE0, whose gap is wider, relaxed HSE06's lowest states again. Charged cells have Kumagai and Oba's correction (Phys. Rev. B 89, 195205), by our own code, with the static permittivity. Band edges are the perfect crystal's in the same functional, a hybrid's from a coarse mesh plus r²SCAN's change to a fine one, and they aren't shifted to the measured gap. As a check of the size, r²SCAN's lowest structures were relaxed again in the large cell. There is no spin–orbit coupling, dispersion term or vibrational energy. Each run's spin is collinear and fixed. Open shells with no net spin were tried only on dangling bonds in a covalent crystal, or where some moments had turned over by themselves. Holes on separate anions were mostly tried only with parallel spins, so their net spin is undecided.", "known_error": "Against 60 measured levels of pairs, most of them in Si and none a deep one in an oxide, this method's HSE06 missed by 0.09 eV on average and by at most 0.42, so close levels or spins may be in the wrong order, and 14 of the 60 came out metastable or at or beyond a band's edge. Against 18 measured binding energies HSE06 missed by 0.21 eV on average and by at most 0.74, nearly always binding too strongly. Other functionals' values weren't checked against measurements. Levels in wide-gap oxides and nitrides are probably less sure, since they move with the share of exact exchange. The large cell moved about 95% of r²SCAN's levels and bindings by 0.09 eV or less, though it tends to move a layered host's further. Searching 61 defects again, with three times the random moves, found a lower state in HSE06 for 5 of them, by 0.2 to 0.5 eV, and at 7 of 183 stable charges.", "definitions": "The two parts are nearest neighbours of their kinds of site, and an interstitial lies beside its partner or on an atom beside it. A binding energy is the separate parts' energy less the pair's, so it's positive where they attract. At a fixed charge the parts share it in the cheapest way that their counted states allow, which may leave a hole (h⁺) or an electron (e⁻) to the crystal. At a given Fermi level each has its own stable charge, and electrons come and go at that level. A neutral defect is the lowest of its neutral state and its charged ones with their carriers given to the crystal, at the band's edge or self-trapped. Each charge has the lowest sites, shape and spin that were found for it, so a level may join states on unlike sites. Levels are thermodynamic. Stable charges, structures and unlabelled values are HSE06's. A level at or just beyond an edge is of a localised state, and may lie inside the real gap, above all where HSE06's is too narrow. Another functional's values are for the same charges, from its own valence band, and may lie outside its own gap. They're left out where no such state was obtained in it, or its lowest isn't counted. A state isn't counted if a carrier has over 30% of its weight spread on the far half of the atoms, so shallow, hydrogen-like levels are missing, and such a donor or acceptor shows as charged across the gap. Nor is one in which the host breaks down at an extreme charge, by joining its anions with more holes than the parts bring or by further atoms leaving their sites, though most that have a milder charge's shape do count, as do most pairs with v_O at +2. Such states weren't searched in full. A state's energy is its cell's less the perfect cell's, with its electrons exchanged at the valence band's top and no reservoir for its atoms. Its nearest atoms are in Å from its middle. An atom's moment is the spin in its share of the cell, which can be a neighbour's dangling bond's. A small v is a vacancy.", "notes_with_values_in_HSE06_unless_they_name_another_method": [], "band_gap_eV": {"HSE06": 2.98, "PBE0": 3.68, "r2SCAN": 1.78}, "binding_energies": {"at_fixed_charge": [{"reaction": "F_O(+1) + Hf_In(+1) → F_O–Hf_In(+2)", "binding_eV": {"HSE06": -0.13, "PBE0": -0.13, "r2SCAN": -0.14, "r2SCAN_in_the_large_cell": -0.18}}], "by_fermi_level_in_HSE06": [{"fermi_level": "the valence band's top", "reaction": "F_O(+1) + Hf_In(+1) → F_O–Hf_In(+2)", "binding_eV": {"HSE06": -0.13}}, {"fermi_level": "mid-gap", "reaction": "F_O(+1) + Hf_In(+1) → F_O–Hf_In(+2)", "binding_eV": {"HSE06": -0.13}}, {"fermi_level": "the conduction band's bottom", "reaction": "F_O(+1) + Hf_In(+1) → F_O–Hf_In(+2)", "binding_eV": {"HSE06": -0.13}}], "between_neutral_defects_in_HSE06": {"binding_eV": {"HSE06": -0.13}, "with_their_carriers_in_the_crystal": ["F_O–Hf_In(+2)", "F_O(+1)", "Hf_In(+1)"]}}, "stable_charges_in_HSE06": [2], "charge_transition_levels": [], "parts_alone": {"F_O": {"stable_charges_in_HSE06": [1], "charge_transition_levels": []}, "Hf_In": {"stable_charges_in_HSE06": [1], "charge_transition_levels": []}}, "states": [{"method": "HSE06", "charge": 2, "stable_for_fermi_levels_eV": [0.0, 2.98], "net_spin_μB": 0, "structure": "One F lies on a 4-fold site of O, with 1 Ga at 2.28 Å, 2 In at 2.36 to 2.37 Å, 1 Hf at 2.40 Å and 6 O at 2.69 to 2.93 Å. One Hf lies 0.48 Å from a 6-fold site of In, with 6 O at 2.06 to 2.26 Å and 1 F at 2.40 Å. Those two atoms are 2.40 Å apart.", "energy_eV": {"HSE06": -10371.419}, "of_which_Kumagai_Oba_correction_eV": 0.645, "nearest_atoms": ["F 0.81 0.47 0.74", "Hf -0.81 -0.47 -0.74", "O -2.50 -1.45 -1.40", "O 1.01 -1.32 -1.26", "O -0.64 1.53 -1.26", "O -2.25 0.44 0.58", "O -0.74 -2.18 0.59", "O -0.81 -0.46 -3.01", "Ga 0.95 0.54 3.02", "In 2.70 -0.43 -0.34", "In 0.98 2.57 -0.36", "O 0.92 2.38 2.89", "O 2.53 -0.40 2.89", "O -0.64 -0.37 3.10", "O 2.58 1.50 -1.36"], "next_state_found": {"method": "HSE06", "higher_by_eV": {"HSE06": 0.07}, "net_spin_μB": 0, "structure": "One Hf lies 0.45 Å from a 6-fold site of In, with 6 O at 2.02 to 2.28 Å and 1 F at 2.30 Å. One F lies on a 4-fold site of O, with 1 Zn at 2.23 Å, 1 Hf at 2.30 Å, 2 In at 2.33 to 2.36 Å and 3 O at 2.67 to 2.86 Å. Those two atoms are 2.30 Å apart."}}], "search": {"charges_tried": [0, 1, 2], "r2SCAN_relaxations_in_the_small_cell": 154, "r2SCAN_relaxations_in_the_main_cell": 7, "HSE06_relaxations": 4}, "host_crystal": {"lattice": "relaxed in r²SCAN", "primitive_cell_Å": ["6.6339 0.0247 0.0277", "-1.6478 2.8541 0.0000", "1.6985 0.9806 8.6079"], "atoms_Å": ["Ga 1.6543 2.8578 0.0470", "In 1.6927 2.8800 5.5759", "Ga 0.0327 1.9216 2.4968", "O 1.6350 2.8467 2.2002", "O 0.0520 1.9327 0.3436", "O 6.6606 1.9428 4.4664", "O 5.0066 0.9878 6.7130", "Zn 1.6929 0.9774 8.5639", "In 5.0097 2.8923 5.5897", "Zn 3.3403 1.9285 2.5878", "O 5.0529 2.9173 2.3209", "O 3.2680 1.8868 0.2505", "O 3.3670 1.9440 4.5695", "O 1.6662 0.9620 6.5822"], "static_permittivity_in_r2SCAN_xx_yy_zz": [9.2, 9.1, 17.2], "supercells": {"small": {"atoms": 84, "nearest_image_Å": 9.9}, "main": {"atoms": 168, "nearest_image_Å": 13.2, "matrix": [[-2, -3, 1], [0, 3, -1], [-1, -3, -1]], "k_point": [0.147, 0.187, -0.292]}, "large": {"atoms": 336, "nearest_image_Å": 17.3}}}, "run_times": ["search of many r²SCAN relaxations, four at a time, in the small cell, 7 runs (84 atoms): 358 to 1,212 s each on 16 vCPUs (AMD EPYC).", "r²SCAN relaxation, in the main cell, 10 runs: 81 to 161 s each on 8 vCPUs (AMD EPYC).", "HSE06 band edges, in the primitive cell (14 atoms): 20 s on 32 vCPUs (AMD EPYC).", "r²SCAN band edges, in the primitive cell, 2 runs (14 atoms): 8 to 75 s each on 32 vCPUs (AMD EPYC).", "HSE06 relaxation, in the main cell, 5 runs: 7 s each on one H100.", "r²SCAN relaxation, in the large cell: 64 s on 32 vCPUs (AMD EPYC).", "r²SCAN relaxation, in the large cell: 7 s on one H100.", "PBE0 relaxation, in the main cell, 2 runs: 7 s each on one H100.", "PBE0 band edges, in the primitive cell (14 atoms): 19 s on 32 vCPUs (AMD EPYC)."]}